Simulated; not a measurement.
{"formula": "ScAgGa", "space_group": "P6_3/mmc", "property": "relaxed structure and formation energy", "method": {"name": "r²SCAN", "program": "dft", "known_error": "On alloys and other crystals with few anions or none in our tests, it missed measured formation enthalpies by 0.05 eV per atom and volumes by 1.5% on average. Its competing phases and elements may have used any of our builds. Put on one zero, their energies agreed within 0.13 meV per atom in nine of ten, but about one magnetic run in fifty ended in another state."}, "notes": ["A learned potential took the relaxation's first steps, and DFT finished it. No distortion of lower symmetry was looked for, except any that an order of spins or orbitals brings, so the crystal may be unstable against one.", "The hull is built from a list of measured and predicted phases of these elements, in the same method. Most of those were relaxed by a learned potential and then loosely by DFT, which in a few left the potential's cell as it was.", "In our tests the cohesive energies of 22 transition metals missed by 0.4 eV per atom on average, and a compound carries its elements' errors in proportion.", "The states at the Fermi level are averaged over about 0.1 eV.", "The formation energy is relative to hcp Sc (ferromagnetic in r²SCAN, unlike the real metal; the moments lower that metal by about 40 meV per Sc atom), fcc Ag and α-Ga."], "caution": "Some of these results are doubtful; see the notes after them.", "values": {"formation_energy_eV_per_atom": -0.446, "energy_above_hull_meV_per_atom": 28, "cohesive_energy_eV_per_atom": 3.69, "band_gap_eV": 0.0, "states_at_fermi_level_per_eV_per_atom": 0.59, "unenhanced_sommerfeld_coefficient_mJ_per_K2_per_mol_of_atoms": 1.38, "density_g_per_cm3": 6.7, "volume_Å3_per_atom": 18.38, "magnetic_order": "ferromagnetic", "kind_of_order_is_decided_in_this_method": false, "net_moment_μB_per_formula_unit": 0.15, "dimensions_of_bonding": 3, "is_polar": false, "nearest_neighbours_Å": {"Ag–Ga": 2.58, "Sc–Ag": 3.03}, "neighbours": {"Sc": "6 Ag at 3.03 Å, 6 Ga at 3.03 Å and 2 Sc at 3.19 Å", "Ag": "5 Ga (3 at 2.58 and 2 at 3.19 Å) and 6 Sc at 3.03 Å", "Ga": "5 Ag (3 at 2.58 and 2 at 3.19 Å) and 6 Sc at 3.03 Å"}, "lowest_mixture_of_other_formulas": [{"formula": "Sc2AgGa2", "space_group": "P4/mbm", "share_of_atoms": 0.476, "formation_energy_eV_per_atom": -0.562, "structure_is_from": "OQMD"}, {"formula": "Sc2AgGa3", "space_group": "P3m1", "share_of_atoms": 0.286, "formation_energy_eV_per_atom": -0.56, "structure_is_by_analogy": true}, {"formula": "ScAg4", "space_group": "I4/m", "share_of_atoms": 0.238, "formation_energy_eV_per_atom": -0.187, "structure_is_from": "the Materials Project"}], "energy_above_that_mixture_meV_per_atom": 26}, "structure": {"cell": {"a": 4.467, "c": 6.381}, "sites": [["Sc", "2a", 0, 0, 0], ["Ag", "2c", "1/3", "2/3", 0.25], ["Ga", "2d", "1/3", "2/3", 0.75]], "relaxed_in": "r²SCAN", "before_relaxation": {"source": "a calculated one from the Alexandria database", "space_group": "P6_3/mmc", "cell": {"a": 4.532, "c": 6.309}, "sites": [["Sc", "2a", 0, 0, 0], ["Ag", "2c", "1/3", "2/3", 0.25], ["Ga", "2d", "1/3", "2/3", 0.75]]}}, "notes_on_the_results": {"notes": ["The crystal lies 28 meV per atom above another structure of this formula, one built by analogy with a form of CeAgGa, in space group Imm2. That structure has a formation energy of −0.474 eV per atom and 18.5 Å³ per atom, and is listed with 6 atoms in its primitive cell. On its own mesh of k-points, that structure's gap is zero in r²SCAN.", "The magnetic order is undecided, since the lowest states are too close to rank with confidence. DFT often gives a metal weak moments that the real one lacks, so this one's may not be real."]}, "run_times": {"relaxation_and_ground_state": ["The learned potential PET-MAD, first guess at the structure, which DFT may not use (6 atoms): 14 s on 4 vCPUs (AMD EPYC).", "r²SCAN single point, 9 runs: from 8 s (6 atoms, 384 k-points, light settings) to 39 s (12 atoms, 192 k-points, spin-polarised, light settings) on 4 vCPUs (Intel Xeon), summing to 2.6 min.", "r²SCAN single point, 3 runs (12 atoms, spin-polarised, light settings): from 14 s to 45 s (both of those: 192 k-points) on 16 vCPUs, summing to 88 s.", "r²SCAN relaxation, 3 runs (6 atoms, 4 steps): from 8 s (968 k-points) to 15 s (968 k-points, spin-polarised) on 16 vCPUs (Intel Xeon), summing to 34 s.", "r²SCAN single point with band energies (6 atoms, 968 k-points, bands at 182 k-points, spin-polarised): 14 s on 16 vCPUs (Intel Xeon).", "Together these used 48 vCPU-minutes."]}}